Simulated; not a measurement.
{"formula": "SrPaNb2O8", "space_group": "I-4", "property": "relaxed structure and formation energy", "method": {"name": "r²SCAN", "program": "dft", "known_error": "On compounds of Pa to Cm in our tests, with or without rVV10, it missed over 50 measured formation enthalpies by 0.07 to 0.08 eV per atom and 147 volumes by 2.2% on average. Its competing phases and elements may have used any of our builds. Put on one zero, their energies agreed within 0.13 meV per atom in nine of ten, but about one magnetic run in fifty ended in another state."}, "notes": ["A learned potential took the relaxation's first steps, and DFT finished it. No distortion of lower symmetry was looked for, except any that an order of spins or orbitals brings, so the crystal may be unstable against one.", "The values with spin–orbit coupling rest on a further run, with no atom moved and the spins started along c. All the others leave it out. With Pa to Cm we haven't tested the coupling's effect on the formation energy against measurement, and it can differ much between functionals and between programs.", "The hull is built from a list of measured and predicted phases of these elements, in the same method. Most of those were relaxed by a learned potential and then loosely by DFT, which in a few left the potential's cell as it was.", "In our tests the cohesive energies of 22 transition metals missed by 0.4 eV per atom on average, and a compound carries its elements' errors in proportion.", "In our tests the cohesive energies of Th to Cm missed by up to 1 eV per atom.", "A label such as Nb1 counts that element's sites, in the structure's order.", "Our list of phases has no other structure of this formula, so none was compared.", "Few compounds of Pa have been made, so a missing competing phase is likelier than usual.", "A partly filled 5f shell has several states in r²SCAN, and a calculation can end in one that is up to 0.1 eV per atom above the lowest, with another gap and another ranking of the magnetic orders.", "The moments on protactinium are the spins alone, without the orbital moment, which opposes the spin and is usually as large or larger. The real moments on protactinium, and their order, may be quite different, or they may vanish.", "Protactinium has no stable isotope, so this crystal is radioactive.", "Its gap is called direct or indirect in the zone of the magnetic cell, which is twice as large as the crystal's primitive cell and folds its bands. r²SCAN puts the filled 5f levels of protactinium too high and the empty ones too low, so the real gap may be much wider than r²SCAN's, as it was by 1.5 to 2 eV in our tests of three dioxides.", "With spin–orbit coupling a gap in r²SCAN is usually too narrow, so it needn't be nearer the real one than the gap without.", "r²SCAN can choose the wrong magnetic order, or give one to a crystal that really has none."], "structure": {"cell": {"a": 5.343, "c": 11.432}, "sites": [["Sr", "2a", 0, 0, 0], ["Pa", "2c", 0, 0.5, 0.25], ["Nb", "2b", 0, 0, 0.5], ["Nb", "2d", 0, 0.5, 0.75], ["O", "8g", 0.156, 0.2446, 0.4084], ["O", "8g", 0.1786, 0.7449, 0.8316]], "relaxed_in": "r²SCAN", "before_relaxation": {"source": "a calculated one from the Alexandria database", "space_group": "I-4", "cell": {"a": 5.367, "c": 11.558}, "sites": [["Sr", "2a", 0, 0, 0], ["Pa", "2c", 0, 0.5, 0.25], ["Nb", "2b", 0, 0, 0.5], ["Nb", "2d", 0, 0.5, 0.75], ["O", "8g", 0.1587, 0.2461, 0.4077], ["O", "8g", 0.1864, 0.754, 0.8288]]}}, "values": {"formation_energy_eV_per_atom": -3.266, "energy_above_hull_meV_per_atom": 56, "cohesive_energy_eV_per_atom": 6.91, "band_gap_eV": 0.64, "gap_is_direct": false, "least_direct_gap_eV": 0.67, "density_g_per_cm3": 6.44, "volume_Å3_per_atom": 13.6, "magnetic_order": "antiferromagnetic", "kind_of_order_is_decided_in_this_method": true, "net_moment_μB_per_formula_unit": 0.0, "formation_energy_with_spin_orbit_eV_per_atom": -3.266, "band_gap_with_spin_orbit_eV": 0.45, "dimensions_of_bonding": 3, "is_polar": false, "nearest_neighbours_Å": {"Nb–O": 1.87, "Pa–O": 2.38, "Sr–O": 2.52}, "neighbours": {"Sr": "8 O (4 at 2.52 and 4 at 2.54 Å) [SrO₈ triangular dodecahedron]", "Pa": "8 O (4 at 2.38 and 4 at 2.42 Å) [PaO₈ triangular dodecahedron]", "Nb1": "4 O at 1.87 Å [NbO₄ tetrahedron]", "Nb2": "4 O at 1.87 Å [NbO₄ tetrahedron, angles 104 to 120°]", "O1": "1 Nb at 1.87 Å, 1 Pa at 2.42 Å and 1 Sr at 2.52 Å", "O2": "1 Nb at 1.87 Å, 1 Pa at 2.38 Å and 1 Sr at 2.54 Å"}, "shortest_distances_of_other_pairs_Å": {"Sr–Nb": 3.78, "Pa–Nb": 3.78, "Sr–Pa": 3.91, "Nb–Nb": 3.91}, "lowest_mixture_of_other_formulas": [{"formula": "SrNb2O6", "space_group": "P2_1/c", "share_of_atoms": 0.375, "formation_energy_eV_per_atom": -3.131, "structure_is_from": "the Materials Project"}, {"formula": "SrPa2O6", "space_group": "C2/m", "share_of_atoms": 0.375, "formation_energy_eV_per_atom": -3.865, "structure_is_from": "our own calculations"}, {"formula": "NbO2", "space_group": "I4_1/a", "share_of_atoms": 0.25, "formation_energy_eV_per_atom": -2.793, "structure_is_from": "the Materials Project"}], "energy_above_that_mixture_meV_per_atom": 56}, "notes_on_the_results": {"notes": ["Through its 8 O, Sr shares edges with 4 Pa, and corners with 8 Nb. Through its 8 O, Pa shares edges with 4 Sr, and corners with 8 Nb. Through its 4 O, each Nb shares corners with 4 Sr and 4 Pa.", "The formation energy is relative to fcc Sr (ferromagnetic in r²SCAN, unlike the real metal; the moments lower that metal by about 8 meV per Sr atom), tetragonal Pa, bcc Nb and O₂ molecules.", "Spin–orbit coupling changes the gap by at most a third, and on average narrows the direct gaps by under a third of the least one, so the bands are taken not to be inverted by it."]}, "run_times": {"relaxation_and_ground_state": ["The learned potential PET-MAD, first guess at the structure, which DFT may not use (12 atoms): 20 s on 4 vCPUs (AMD EPYC).", "r²SCAN single point, 6 runs (12 atoms): from 8 s (75 k-points, light settings) to 38 s (245 k-points, spin-polarised) on 4 vCPUs (Intel Xeon), summing to 2.1 min.", "r²SCAN single point, 4 runs (24 atoms, spin-polarised): from 9 s (64 k-points, light settings) to 57 s (128 k-points) on 16 vCPUs, summing to 2.9 min.", "r²SCAN relaxation (12 atoms, 128 k-points, spin-polarised, 6 steps): 18 s on 16 vCPUs (Intel Xeon).", "r²SCAN single point with band energies, 4 runs (24 atoms, spin-polarised): from 24 s (45 k-points, bands at 13 k-points) to 2.1 min (128 k-points, bands at 115 k-points) on 16 vCPUs (Intel Xeon), summing to 5.2 min.", "r²SCAN+SOC single point with band energies, 2 runs (24 atoms, 45 k-points): 49 s (bands at 13 k-points) and 1.8 min (with a search for the band edges over many further k-points) on 16 vCPUs (Intel Xeon).", "Together these used 3.1 vCPU-hours."]}}